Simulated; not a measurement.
{"formula": "La3Fe4Si4", "space_group": "I-43m", "property": "electric field gradients and quadrupole couplings", "method": {"name": "r²SCAN", "program": "dft", "known_error": "In our tests on 74 crystals, none a known magnet or with a U, 83 quadrupole couplings lay typically 10% from the measured ones, but small ones can be far off, and in four salts with nearly degenerate d orbitals Fe's Mössbauer splittings were mostly 1.6 to 3 times too large."}, "notes": ["The gradients are for atoms at rest. Vzz is the tensor's principal value of largest size. A coupling is the size of eQVzz/h, for the isotope's tabulated quadrupole moment Q (Stone, IAEA, INDC(NDS)-0833, 2021).", "The gradients are those of the magnetic state, whose order, uneven filling of the orbitals or slight distortion can give a site a gradient or an asymmetry that the structure's symmetry forbids. Where it makes a site's atoms differ, the largest is given. An NQR line leaves out the hyperfine field of that order, which would split it.", "The remaining notes are on the crystal's structure and ground state.", "r²SCAN puts the magnetic metals Cr, Fe and Co too low in energy beside many of their compounds, so one that has been made can seem unstable, most of all where that element is among its competing phases.", "r²SCAN can give a metal moments that are too large, or that the real one lacks, and can choose the wrong order."], "caution": "Some of these results are doubtful; see the notes after them.", "values": {"sites": {"La": {"Vzz_1e21_V_per_m2": -24.6, "asymmetry": 0.0, "Vzz_axis": "along ⟨100⟩", "isotope": "139La", "quadrupole_coupling_size_MHz": 122, "highest_NQR_line_MHz": 26.2}, "Fe": {"Vzz_1e21_V_per_m2": -3.15, "asymmetry": 0.0}, "Si": {"Vzz_1e21_V_per_m2": -2.74, "asymmetry": 0.0}}}, "structure": {"cell": {"a": 7.464}, "sites": [["La", "6b", 0, 0.5, 0.5], ["Fe", "8c", 0.1266, 0.1266, 0.1266], ["Si", "8c", 0.3096, 0.3096, 0.3096]], "relaxed_in": "r²SCAN", "starting_structure": "a calculated one from the Alexandria database"}, "ground_state": {"method": "r²SCAN", "program": "dft", "energy_above_hull_meV_per_atom": 109, "magnetic_order": "antiferromagnetic"}, "notes_on_the_results": {"notes": ["Among the atoms of La, Vzz lies along 3 different directions.", "At Fe and Si, a coarser mesh of k-points may change the gradient by up to a quarter, or by 0.04 × 10²¹ V/m² where it is small."]}, "run_times": {"this_property": ["r²SCAN single point with electric field gradients, 2 runs (22 atoms, spin-polarised): 38 s (256 k-points) and 45 s (500 k-points) on 16 vCPUs (AMD EPYC)."]}}